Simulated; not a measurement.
{"formula": "Gd2Cr2C3", "space_group": "C2/m", "property": "relaxed structure and formation energy", "method": {"name": "r²SCAN", "program": "dft", "known_error": "On magnetic metals in our tests, it missed measured formation enthalpies by 0.08 eV per atom and volumes by 2% on average. Its competing phases and elements may have used one too. Put on one zero, their energies agreed within 0.13 meV per atom in nine of ten, but about one magnetic run in fifty ended in another state."}, "notes": ["A learned potential took the relaxation's first steps, and DFT finished it. No distortion of lower symmetry was looked for, except any that an order of spins or orbitals brings, so the crystal may be unstable against one.", "The hull is built from a list of measured and predicted phases of these elements, in the same method. Most of those were relaxed by a learned potential and then loosely by DFT, which in a few left the potential's cell as it was.", "In our tests the cohesive energies of 22 transition metals missed by 0.4 eV per atom on average, and a compound carries its elements' errors in proportion.", "The states at the Fermi level are averaged over about 0.1 eV.", "A label such as C1 counts that element's sites, in the structure's order.", "Our list of phases has no other structure of this formula, so none was compared.", "r²SCAN puts the magnetic metals Cr, Fe and Co too low in energy beside many of their compounds, so one that has been made can seem unstable, most of all where that element is among its competing phases. In our tests, the formation energies of CoSb, Co₂P, Zr₂Co, HfCo₂, FeGe, FeSi and Cr₃Si lay about 0.1 to 0.2 eV per atom above measured ones, but those of Pt's alloys with Cr or Fe (CrPt₃, FePt, FePt₃ and Fe₃Pt) lay about as far below.", "r²SCAN can give a metal moments that are too large, or that the real one lacks, and can choose the wrong order."], "caution": "Some of these results are doubtful; see the notes after them.", "structure": {"cell": {"a": 10.396, "b": 3.428, "c": 5.611, "beta": 105.18}, "sites": [["Gd", "4i", 0.3963, 0, 0.6807], ["Cr", "4i", 0.1575, 0, 0.8943], ["C", "2a", 0, 0, 0], ["C", "4i", 0.2899, 0, 0.2236]], "relaxed_in": "r²SCAN", "before_relaxation": {"source": "a calculated one from the Materials Project", "space_group": "C2/m", "cell": {"a": 10.405, "b": 3.418, "c": 5.627, "beta": 105.15}, "sites": [["Gd", "4i", 0.3966, 0, 0.6819], ["Cr", "4i", 0.1574, 0, 0.8922], ["C", "2a", 0, 0, 0], ["C", "4i", 0.29, 0, 0.2259]]}}, "values": {"formation_energy_eV_per_atom": -0.281, "energy_above_hull_meV_per_atom": 10, "cohesive_energy_eV_per_atom": 5.69, "band_gap_eV": 0.0, "states_at_fermi_level_per_eV_per_atom": 0.54, "unenhanced_sommerfeld_coefficient_mJ_per_K2_per_mol_of_atoms": 1.27, "density_g_per_cm3": 7.82, "volume_Å3_per_atom": 13.79, "magnetic_order": "antiferromagnetic", "kind_of_order_is_decided_in_this_method": false, "net_moment_μB_per_formula_unit": 0.0, "dimensions_of_bonding": 3, "is_polar": false, "nearest_neighbours_Å": {"Cr–C": 1.88, "Gd–C": 2.51}, "neighbours": {"Gd": "5 C (3 at 2.51 and 2 at 2.74 Å), 5 Cr (1 at 3.03, 2 at 3.10 and 2 at 3.17 Å) and 6 Gd at 3.32 to 3.67 Å [1 more C at 3.16 Å]", "Cr": "4 C (1 at 1.88, 2 at 1.97 and 1 at 1.99 Å), 2 Cr at 2.62 Å and 5 Gd (1 at 3.03, 2 at 3.10 and 2 at 3.17 Å)", "C1": "2 Cr at 1.88 Å (180° apart) and 4 Gd at 2.51 Å", "C2": "3 Cr (2 at 1.97 and 1 at 1.99 Å) and 3 Gd (1 at 2.51 and 2 at 2.74 Å)"}, "lowest_mixture_of_other_formulas": [{"formula": "Gd12Cr5C15", "space_group": "P-62m", "share_of_atoms": 0.508, "formation_energy_eV_per_atom": -0.351, "structure_is_by_analogy": true}, {"formula": "Gd3Cr2C6", "space_group": "P6_3/m", "share_of_atoms": 0.349, "formation_energy_eV_per_atom": -0.323, "structure_is_by_analogy": true}, {"formula": "Cr", "share_of_atoms": 0.143}], "energy_above_that_mixture_meV_per_atom": 10}, "notes_on_the_results": {"notes": ["The formation energy is relative to ferromagnetic hcp Gd, antiferromagnetic bcc Cr and graphite.", "The relaxed crystal is itself among the listed phases, one from the Materials Project, and the Materials Project or the COD lists a sample in its space group.", "The magnetic order is undecided, since the lowest states are too close to rank with confidence."]}, "run_times": {"relaxation_and_ground_state": ["r²SCAN single point (7 atoms, 108 k-points, spin-polarised): 11 s on 4 vCPUs (AMD EPYC).", "r²SCAN single point, 34 runs (spin-polarised): from 8 s (7 atoms, 560 k-points, light settings) to 31 s (7 atoms, 972 k-points) on 16 vCPUs, summing to 8.0 min.", "r²SCAN relaxation, 6 runs (spin-polarised): from 14 s (7 atoms, 432 k-points, 6 steps) to 34 s (7 atoms, 392 k-points, 11 steps) on 16 vCPUs (AMD EPYC), summing to 2.4 min.", "r²SCAN single point, 6 runs (spin-polarised, light settings): from 29 s (7 atoms, 560 k-points) to 6.7 min (14 atoms, 288 k-points) on 16 vCPUs (AMD EPYC), summing to 15 min.", "r²SCAN single point with band energies (14 atoms, 486 k-points, bands at 335 k-points, spin-polarised): 49 s on 16 vCPUs (AMD EPYC).", "Together these used 7.1 vCPU-hours."]}}